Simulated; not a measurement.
{"title": "A matched pair for the selective deposition of Mo: Mo(cht)(CO)₃, with SiMe₃(NMe₂) as the inhibitor, on TiN(100) and on SiO₂", "precursor": "Mo(cht)(CO)₃ [tricarbonyl(cycloheptatriene)molybdenum]", "inhibitor": "SiMe₃(NMe₂) [(dimethylamino)trimethylsilane]", "co-reactant": "H₂ [hydrogen]", "series": ["Selective deposition: each precursor, after SiMe₃(NMe₂) [(dimethylamino)trimethylsilane], on two surfaces. The first is bare TiN(100), and the second is amorphous SiO₂ with 4.1 OH per nm²", "Selective deposition: Mo(cht)(CO)₃ [tricarbonyl(cycloheptatriene)molybdenum], after each inhibitor, on two surfaces. The first is bare TiN(100), and the second is amorphous SiO₂ with 4.1 OH per nm²"], "method": "Plane-wave PAW DFT, on periodic slabs. Learned potentials quenched any glass and proposed the poses and paths, and r²SCAN+rVV10 refined the lowest, so it gives the structures, bond lengths and charges. The other functionals' energies are single points on those structures, with hybrids only where the slab has a gap. A lower pose or path may exist, and only a few sorts of first reaction were searched. On a layer those were up to three sorts at what is left of the surface, and one attack on the inhibitor.", "known_errors": "Such calculations failed our test of whether they predict a measured selectivity. A kinetic rule, which we fixed beforehand, turned their energies into a call of growth on one surface, on the other, or with no selectivity. It was right for 22 of 50 published cases (44%), where always saying “no selectivity” is right for 25. Of the 25 selective cases it got 6 and had 3 backwards, and it called 9 of the other 25 selective. Where all the functionals agreed it was right for 19 of 38. On 24 further cases it got 11, as does that same guess. This tests the slabs, the energies and that rule together, and says nothing of any one energy's accuracy. The simpler comparisons of rates that are given here weren't tested themselves, and neither they nor the methods' agreement should be read as a forecast of whether or where a film grows. Each surface is one small, ideal patch, which is taken to stay as it is. A rate is that of the most reactive site that was found, however scarce, so a face with few such sites can seem as reactive as one with many. Steps, grain boundaries, dirt, later reactions, the precursor's decomposition in the gas and the growth of nuclei are left out, so a ratio of first steps' rates isn't a film's selectivity. This method's transition states missed our check against measurements: r²SCAN+rVV10 put 18 of 19, mostly of small molecules on silicon and metals, lower against the gas than experiments do, and was off by 0.38 eV on average (76% of their mean size, or 3.7 decades in a rate at 250 °C), and rev-vdW-DF2 by 0.30 eV (59%). A second check judged r²SCAN+rVV10's mean errors by pass marks that we fixed beforehand. Its measurements are mostly of small molecules, and its desorptions mostly of weakly bound ones, near 200 K. The 55 free-energy barriers to desorption from metals were 22% off, mostly too high, which passes, but is no better than guessing one value for all (rev-vdW-DF2 was 30% off, mostly too low, and misses). Without Au and Ag r²SCAN+rVV10's error is 32%, which would miss. The 31 on bare oxides and graphite were 18% off, which passes (rev-vdW-DF2 was 29% off, and misses). The 20 prefactors of desorption were 1.5 decades off, mostly too high, which only just passes, but is no better than guessing one value for all. The 16 free-energy barriers to a first reaction on metals were 26% off, mostly too low, which misses (rev-vdW-DF2 was 26% off, mostly too low, and misses). The 14 free-energy barriers to a layer's decomposition on metals were 51% off, mostly too high, which misses, and is no better than guessing one value for all (rev-vdW-DF2 was 50% off, and misses). The worst was four times too high, in a perfect layer that left its fragments no free site, and 3 more layers gave no value. The 10 chances that a precursor reacts at a collision were 4.2 decades off, too high in 8, which misses, and is no better than guessing one value for all (rev-vdW-DF2 was 4.0 decades off, too high in 8, and misses). About half of those references are our estimates from the dose that saturates a face, whereas the calculation is for its best site. The 12 chances that H₂ or CH₄ reacts at a collision with a metal were 1.6 decades off, too high in 12, which passes (rev-vdW-DF2 was 1.0 decades off, too high in 10, and passes). The 43 full layers' densities were 27% off, which misses. On metals the outcome was right for 42 of 43 molecules that react on heating, and 18 of 27 that leave whole, which misses. Another 5 of its slowest cases hadn't ended. No rate was checked for a precursor of Mo, Ru or Hf, on a native oxide, or for any precursor on a layer. The SiO₂ slab isn't in its lowest form. The values here count from the slab as it was prepared, unless they say otherwise.", "definitions": "Energies are electronic ones, in eV, with no zero-point term. A binding energy, a top and a reaction energy count from the surface and the molecule apart, and are negative where they lie lower. A reaction's top is its highest saddle, or what stands in for one, and its products may lie higher still. Its barrier is that top above the whole molecule's bound state, as it's given. No barrier was searched between that state and the gas or a path's start, so the desorption barrier is taken as the binding's size. A reaction's values are those of the site where its path was followed, and its product may lie lower at another. A table of the fastest reaction's rates takes each method's own fastest at each temperature. But on a layer each reaction's way in from the gas was followed too, and gives the top where it's the harder step. A layer's loss counts from the intact layer, with any co-reactant apart. It's that of one of the better-held molecules, so a weaker one may go sooner, and the last ones later. A method that has no value for it is given r²SCAN+rVV10's in the fates. Those and the uptakes are a freshly dosed layer's, before any co-reactant. A star marks what is bound to the surface, and ·H a molecule or ligand that has taken up a hydrogen.", "rates": {"about": "Rates are by transition-state theory, from each named method's energies on r²SCAN+rVV10's structures, with a value for each temperature. The spread is the range of the methods' logarithms. rev-vdW-DF2 and optB88-vdW are close kin, so their agreement shows little. Gases are ideal, with their translation, rigid rotation, symmetry number and spin. Calculated vibrations are r²SCAN+rVV10's harmonic ones, of the whole molecule and of the surface's light atoms that it engages. A small imaginary one counts as real, and any under 50 cm⁻¹ is raised to that. Estimated vibrations come from a rule of ours, which turns a gas's rigid motions into soft vibrations and is fitted to calculated ones, so their prefactors are only typical ones. On 919 calculated states, most of them outside that fit, it misses the free energy's thermal part by 12% on average (about 13-fold in a rate at 280 °C), and by far more with bulky ligands, so it's shifted to match a like calculated state where there is one. For a bulky precursor that is bonded or reacting on an insulator's layer, that shift instead comes from fits of ours to how tightly its structure is held, made on about 4,000 calculated states. With each face left out in turn, they miss those states' thermal part by 5% on average (about threefold in a rate at 250 °C). They're less sure in the most crowded states, and at a top that is no saddle. Every site is taken to cover 0.2 nm², to match the calculated one, to ignore its neighbours and to trap each molecule that strikes it while it's empty. Desorption follows from that by detailed balance. “At once” marks a constant over kT/h, about 10¹³ s⁻¹, where this theory fails and no spread is given. A reaction's rate is how fast an unreacted site is converted for good, if that were its only reaction. A product can fall back until its by-product leaves, or until a further step uses it up, which is assumed to take a second. Only the time that a site spends unreacted is counted, so a rate can exceed that step's. A layer's group that leaves as a molecule counts as lost only once it's in the gas. An H atom that splits off an arriving molecule on a metal is assumed not to return. The rate includes the wait for a molecule, so it can't exceed the collisions, and methods that all reach that limit may still differ on the barrier. Tunnelling, other conformers and a weakly bound molecule's free gliding are left out, so the spread isn't the whole error. These are single steps on an ideal face, and not rates of growth.", "celsius": [150, 250, 350], "pressures_Pa": {"precursor": 10, "inhibitor": 100, "co-reactant": 100}}, "surfaces": {"TiN(100)": {"is": "bare TiN(100)", "work_function_eV": {"r²SCAN+rVV10": 2.79}}, "SiO₂": {"is": "amorphous SiO₂ with 4.1 OH per nm²", "note": "This is one patch of 1.5 nm² of one glass, whose sites differ from each other and from other patches'. It has strained small rings, and hollows about 5 Å deep.", "slab's_band_edges_from_the_vacuum_eV": {"r²SCAN+rVV10": {"highest_filled": -8.15, "lowest_empty": -1.93}, "HSE06-D3(BJ)": {"highest_filled": -9.09, "lowest_empty": -1.75}}}}, "precursor_on_the_clean_surfaces": {"TiN(100)": {"cell": "1.16 nm², 104 atoms before the gas, 3×3 k-points and 540 eV", "doubts": ["Some of these results are doubtful; see the notes after them."], "whole_molecule": {"held_by": "1 bond between its Mo and the face's N and 3 bonds between its C and the face's Ti", "shortest_distances_Å": {"its Mo to the face's N": 2.1, "its C to the face's Ti": 2.57}, "its_most_stretched_bond": "Mo–C, by 92%", "bader_charge_of_the_bound_molecule_e": -1.02, "binding_energy_eV": {"r²SCAN+rVV10": -2.32, "rev-vdW-DF2": -1.86, "optB88-vdW": -2.1, "spread": "0.46 eV (20%)"}, "vibrations": "calculated", "desorption": {"log10_prefactor_per_second_at_250_C": 19.4, "log10_rate_constant_per_second": {"r²SCAN+rVV10": [-7.8, -2.6, 0.9], "rev-vdW-DF2": [-2.3, 1.9, 4.7], "optB88-vdW": [-5.2, -0.4, 2.7], "spread": [5.5, 4.5, 3.8]}}}, "fastest_reaction_by_r²SCAN+rVV10_at_250_C": {"equation": "Mo(cht)(CO)₃ → Mo(cht)(CO)₂* + CO*", "doubts": ["Its top is the highest structure on the lowest way through all that DFT's search calculated, and may be no true saddle.", "Some of these results are doubtful; see the notes after them."], "sort": "scission of its Mo–CO bond", "lengths_at_its_top_Å": {"Mo–C, parting": 2.22}, "bader_charge_of_the_gas's_atoms_at_its_end_e": -1.18, "reaction_energy_eV": {"r²SCAN+rVV10": -2.63, "rev-vdW-DF2": -2.12, "optB88-vdW": -2.36, "spread": "0.51 eV (19%)"}, "vibrations": "calculated", "log10_prefactor_per_second_at_250_C": 13.5, "notes_on_the_results": {"doubts": ["An approximate top stands in for its transition state, so its rate is rough. By r²SCAN+rVV10 at 250 °C its product mostly falls back, so its rate rests on the assumed further step, and would be higher if that is quicker.", "Its reaction energy is that of a lower form of the product, to which no way was calculated."]}}, "other_reactions": [{"equation": "Mo(cht)(CO)₃ → MoC₁₀H₈O₃*, with new covalent bonds", "r²SCAN+rVV10": {"reaction_energy_eV": -1.68}, "notes_on_the_results": {"doubts": ["At 250 °C its product mostly falls back."]}}, {"equation": "Mo(cht)(CO)₃ → C₁₀H₇MoO₃* + H*, by C–H scission, on the face's metal atoms", "r²SCAN+rVV10": {"reaction_energy_eV": -1.13}}, {"equation": "Mo(cht)(CO)₃ → C₁₀H₇MoO₃* + H*, by C–H scission, with the H going to the face's N", "doubts": ["Some of these results are doubtful; see the notes after them."], "r²SCAN+rVV10": {"reaction_energy_eV": -0.84}, "notes_on_the_results": {"doubts": ["At 250 °C its product mostly falls back.", "Its reaction energy is that of a lower form of the product, to which no way was calculated."]}}], "notes_on_the_results": {"doubts": ["The bound molecule has a bond far longer than in the gas (Mo–C, by 92%), so it's only loosely called whole. Its binding, and the barriers that count from it, are those of a molecule that has already opened or partly come apart."]}}, "SiO₂": {"cell": "1.45 nm², 101 atoms before the gas, 1×1 k-points and 540 eV", "doubts": ["The loss of its triene wasn't among the sorts that were searched, and might be faster than any that is given."], "whole_molecule": {"held_by": "2 hydrogen bonds between its O and the face's H", "shortest_distances_Å": {"its O to the face's H": 1.8}, "its_most_stretched_bond": "Mo–C, by 3%", "bader_charge_of_the_bound_molecule_e": 0.03, "binding_energy_eV": {"r²SCAN+rVV10": -1.15, "rev-vdW-DF2": -1.04, "optB88-vdW": -1.39, "HSE06-D3(BJ)": -1.27, "ωB97M-V": -1.16, "spread": "0.35 eV (30%)"}, "vibrations": "calculated", "desorption": {"log10_prefactor_per_second_at_250_C": 19.2, "log10_rate_constant_per_second": {"r²SCAN+rVV10": [6.8, 9.2, 10.8], "rev-vdW-DF2": [8.1, 10.3, 11.7], "optB88-vdW": [4.0, 6.9, 8.8], "HSE06-D3(BJ)": [5.3, 8.0, 9.8], "ωB97M-V": [6.7, 9.1, 10.7], "spread": [4.1, 3.4, 2.9]}}}, "fastest_reaction_by_r²SCAN+rVV10_at_250_C": {"equation": "O–H* + Mo(cht)(CO)₃ → O–Mo(CO)₃(cht·H)*", "doubts": ["Some of these results are doubtful; see the notes after them."], "sort": "addition of the face's O–H to its cht ligand and its Mo", "lengths_at_its_top_Å": {"O–H, parting": 1.39, "H–C, forming": 1.4, "Mo–O, forming": 3.32}, "bader_charge_of_the_gas's_atoms_at_its_end_e": 0.75, "reaction_energy_eV": {"r²SCAN+rVV10": -1.12, "rev-vdW-DF2": -1.01, "optB88-vdW": -1.33, "HSE06-D3(BJ)": -1.15, "ωB97M-V": -1.28, "spread": "0.32 eV (29%)"}, "vibrations": "calculated", "log10_prefactor_per_second_at_250_C": 13.8, "notes_on_the_results": {"doubts": ["By r²SCAN+rVV10 at 250 °C its product mostly falls back, so its rate rests on the assumed further step, and would be higher if that is quicker.", "A path with a saddle 0.14 eV lower was passed over, for its poorer product or its other stages."]}}, "other_reactions": [{"equation": "Mo(cht)(CO)₃ → Mo(cht)(CO)₂* + CO", "r²SCAN+rVV10": {"reaction_energy_with_the_by_product_in_the_gas_eV": 0.73}}]}}, "inhibitor_on_the_clean_surfaces": {"TiN(100)": {"cell": "1.16 nm², 104 atoms before the gas, 3×3 k-points and 510 eV", "whole_molecule": {"held_by": "1 bond between its N and the face's Ti", "shortest_distances_Å": {"its N to the face's Ti": 2.53}, "its_most_stretched_bond": "Si–N, by 3%", "bader_charge_of_the_bound_molecule_e": -0.07, "binding_energy_eV": {"r²SCAN+rVV10": -1.21, "rev-vdW-DF2": -0.98, "optB88-vdW": -1.16, "spread": "0.23 eV (19%)"}, "vibrations": "calculated", "desorption": {"log10_prefactor_per_second_at_250_C": 19.3, "log10_rate_constant_per_second": {"r²SCAN+rVV10": [6.1, 8.7, 10.4], "rev-vdW-DF2": [8.9, 10.9, 12.2], "optB88-vdW": [6.8, 9.2, 10.8], "spread": [2.8, 2.2, 1.8]}}}, "fastest_reaction_by_r²SCAN+rVV10_at_250_C": {"equation": "SiMe₃(NMe₂) → C₅H₁₄NSi* + H*, by C–H scission, on the face's metal atoms", "doubts": ["Some of these results are doubtful; see the notes after them."], "sort": "scission of one of its C–H bonds on the face's metal atoms", "lengths_at_its_top_Å": {"C–H, parting": 1.67}, "bader_charge_of_the_gas's_atoms_at_its_end_e": -1.1, "vibrations": "calculated", "log10_prefactor_per_second_at_250_C": 12.3, "notes_on_the_results": {"doubts": ["By r²SCAN+rVV10 at 250 °C its H could return within a second, so its rate holds only if that H is carried off."]}}, "other_reactions": [{"equation": "SiMe₃(NMe₂) → C₅H₁₄NSi* + H*, by C–H scission, with the H going to the face's N", "notes_on_the_results": {"doubts": ["At 250 °C its product mostly falls back."]}}, {"equation": "SiMe₃(NMe₂) → SiMe₃* + NMe₂*", "notes_on_the_results": {"doubts": ["At 250 °C its product mostly falls back."]}}]}, "SiO₂": {"cell": "1.45 nm², 101 atoms before the gas, 1×1 k-points and 540 eV", "whole_molecule": {"held_by": "1 hydrogen bond between its N and the face's H", "shortest_distances_Å": {"its N to the face's H": 1.61}, "its_most_stretched_bond": "Si–N, by 3%", "bader_charge_of_the_bound_molecule_e": 0.12, "binding_energy_eV": {"r²SCAN+rVV10": -1.08, "rev-vdW-DF2": -1.06, "optB88-vdW": -1.3, "HSE06-D3(BJ)": -1.18, "ωB97M-V": -1.06, "spread": "0.24 eV (22%)"}, "vibrations": "calculated", "desorption": {"log10_prefactor_per_second_at_250_C": 18.4, "log10_rate_constant_per_second": {"r²SCAN+rVV10": [6.5, 8.8, 10.3], "rev-vdW-DF2": [6.8, 9.0, 10.5], "optB88-vdW": [4.0, 6.7, 8.6], "HSE06-D3(BJ)": [5.4, 7.9, 9.6], "ωB97M-V": [6.9, 9.1, 10.6], "spread": [2.9, 2.4, 2.0]}}}, "fastest_reaction_by_r²SCAN+rVV10_at_250_C": {"equation": "O–H* + SiMe₃(NMe₂) → O–SiMe₃* + HNMe₂", "doubts": ["Some of these results are doubtful; see the notes after them."], "sort": "exchange of its NMe₂ with the face's O–H", "lengths_at_its_top_Å": {"O–H, parting": 2.16, "H–N, forming": 1.02, "Si–O, forming": 1.93}, "reaction_energy_with_the_by_product_in_the_gas_eV": {"r²SCAN+rVV10": -0.99, "rev-vdW-DF2": -0.92, "optB88-vdW": -1.02, "HSE06-D3(BJ)": -1.01, "ωB97M-V": -1.0, "spread": "0.10 eV (10%)"}, "desorption_barrier_of_the_by_product_eV": {"r²SCAN+rVV10": 0.51, "rev-vdW-DF2": 0.47, "optB88-vdW": 0.66, "HSE06-D3(BJ)": 0.54, "ωB97M-V": 0.54, "spread": "0.19 eV (37%)"}, "vibrations": "calculated", "log10_prefactor_per_second_at_250_C": 12.1, "notes_on_the_results": {"doubts": ["An approximate top stands in for its transition state, so its rate is rough.", "Its top is a saddle that a separate search of ours found, and wasn't converged again here."]}}}}, "inhibitor_layers": {"TiN(100)": {"form": "a layer of SiC₅H₁₄N from SiMe₃(NMe₂), held by C–Ti and N–Ti bonds (SiMe₃(NMe₂) → SiC₅H₁₄N* + ½ H₂)", "doubts": ["Some of these results are doubtful; see the notes after them."], "molecules_in_the_cell": 4, "molecules_per_nm2": 2.2, "height_Å": 5.5, "bonds_to_the_face": {"C–Ti": {"for_each_molecule": 1.0, "mean_Å": 2.22}, "N–Ti": {"for_each_molecule": 1.0, "mean_Å": 2.41}}, "share_of_the_face_hidden_from_above": 0.92, "widest_opening_from_above_Å": 1.5, "widest_opening_with_one_missing_Å": 5.3, "energy_of_adding_the_first_eV": {"r²SCAN+rVV10": -0.99, "rev-vdW-DF2": -0.67, "optB88-vdW": -0.88, "spread": "0.32 eV (32%)"}, "notes_on_the_results": {"doubts": ["By r²SCAN+rVV10 this form wouldn't be taken up in 100 s at 100 Pa and then stay for a second, between 100 and 300 °C, so the layer may not form.", "The program warned of the cell with 1 molecule (density in vacuum).", "The program warned of the cell with 2 molecules (density in vacuum).", "The program warned of the cell with 3 molecules (density in vacuum).", "The program warned of the cell with 4 molecules (density in vacuum).", "The program warned of the cell with 5 molecules (density in vacuum).", "The program warned of the layer with a hole (density in vacuum)."]}}, "SiO₂": {"form": "a layer of SiC₃H₉ from SiMe₃(NMe₂), held by Si–O bonds, in place of some of the face's H (SiMe₃(NMe₂) + H* → SiC₃H₉* + C₂H₇N)", "molecules_in_the_cell": 4, "molecules_per_nm2": 2.8, "height_Å": 3.1, "bonds_to_the_face": {"Si–O": {"for_each_molecule": 1.0, "mean_Å": 1.67}}, "share_of_the_face_hidden_from_above": 0.79, "widest_opening_from_above_Å": 3.2, "widest_opening_with_one_missing_Å": 5.1, "face's_protons_left_in_the_cell": {"O–H": 2}, "energy_of_adding_the_first_eV": {"r²SCAN+rVV10": -1.06, "rev-vdW-DF2": -0.97, "optB88-vdW": -1.11, "HSE06-D3(BJ)": -1.12, "ωB97M-V": -1.06, "spread": "0.15 eV (14%)"}, "loss_by_heat": {"equation": "C₃H₉OSi* + H* → C₃H₁₀OSi", "doubts": ["Some of these results are doubtful; see the notes after them."], "reaction_energy_with_the_by_product_in_the_gas_eV": {"r²SCAN+rVV10": 2.16, "rev-vdW-DF2": 1.95, "optB88-vdW": 2.21, "HSE06-D3(BJ)": 2.31, "ωB97M-V": 2.17, "spread": "0.36 eV (17%)"}, "vibrations": "calculated and estimated", "log10_rate_per_molecule_per_second": {"r²SCAN+rVV10": [-5.6, -1.4, 1.1], "rev-vdW-DF2": [-3.7, -0.4, 1.9], "optB88-vdW": [-6.0, -1.5, 1.2], "HSE06-D3(BJ)": [-7.2, -2.5, 0.2], "ωB97M-V": [-5.7, -1.7, 0.8], "spread": [3.5, 2.1, 1.7]}, "notes_on_the_results": {"doubts": ["Its top has no imaginary vibration among the atoms that were moved, so it's very flat, or needs more of the face to move.", "A path with a saddle 0.28 eV lower was passed over, for its poorer product or its other stages.", "The step C₃H₉OSi* + H* → C₃H₁₀OSi uses up a cell's 2 remaining acidic H, so by itself it can take at most 2 of its 4 molecules, and only thins the layer.", "The layer is crowded, in that its weakest molecule gains 0.4 eV less than a lone one in r²SCAN+rVV10. Any one molecule's loss can relieve that, so a fast loss may only thin the layer."]}}, "loss_by_H₂": {"equation": "C₃H₉Si* + H₂ → C₃H₁₀Si + H*", "doubts": ["Some of these results are doubtful; see the notes after them."], "reaction_energy_with_the_by_product_in_the_gas_eV": {"rev-vdW-DF2": 1.13, "optB88-vdW": 1.4, "HSE06-D3(BJ)": 1.21, "ωB97M-V": 1.29}, "vibrations": "calculated", "log10_rate_per_molecule_per_second": {"rev-vdW-DF2": [-24.9, -19.4, -15.7], "optB88-vdW": [-25.6, -20.0, -16.1], "HSE06-D3(BJ)": [-25.7, -16.2], "ωB97M-V": [-27.4, -21.4, -17.4]}, "notes_on_the_results": {"doubts": ["The layer is crowded, in that its weakest molecule gains 0.4 eV less than a lone one in r²SCAN+rVV10. Any one molecule's loss can relieve that, so a fast loss may only thin the layer."]}}}}, "precursor_on_a_full_layer": {"TiN(100)": "It wasn't calculated, since this layer isn't shown to stay at any of these temperatures, by any of the methods.", "SiO₂": {"note": "These take the layer as given, though r²SCAN+rVV10 doesn't show it to stay at 350 °C.", "cell": "1.45 nm², with 149 atoms in the slab and its layer, 1×1 k-points and a cutoff of 540 eV", "doubts": ["Some of these results are doubtful; see the notes after them."], "not_searched": ["No attack on the inhibitor was searched, since none of the usual sorts suits it and this precursor."], "whole_molecule": {"held_by": "no bond or hydrogen bond, going by distances", "shortest_distances_Å": {"its O to an inhibitor's H": 2.54}, "height_of_its_Mo_above_the_undisturbed_layer's_highest_heavy_atom_Å": 1.7, "bader_charge_of_the_bound_molecule_e": -0.03, "binding_energy_eV": {"r²SCAN+rVV10": -0.62, "rev-vdW-DF2": -0.53, "optB88-vdW": -0.83, "HSE06-D3(BJ)": -0.66, "ωB97M-V": -0.69, "spread": "0.30 eV (48%)"}, "vibrations": "estimated", "desorption": {"log10_rate_constant_per_second": {"r²SCAN+rVV10": [11.9, "at once", "at once"], "rev-vdW-DF2": ["at once", "at once", "at once"], "optB88-vdW": [9.3, 11.0, 12.1], "HSE06-D3(BJ)": [11.4, 12.7, "at once"], "ωB97M-V": [11.0, 12.3, "at once"]}}}, "notes_on_the_results": {"doubts": ["D3's coefficients for Mo switch near these structures, by a step of about 0.13 eV for each such atom, so HSE06-D3(BJ)'s values are less sure."]}}}, "precursor_on_a_layer_with_one_molecule_missing": {"TiN(100)": "It wasn't calculated, since this layer isn't shown to stay at any of these temperatures, by any of the methods.", "SiO₂": {"note": "These take the layer as given, though r²SCAN+rVV10 doesn't show it to stay at 350 °C.", "cell": "1.45 nm², with 137 atoms in the slab and its layer, 1×1 k-points and a cutoff of 540 eV", "not_searched": ["No attack on the inhibitor was searched, since none of the usual sorts suits it and this precursor."], "whole_molecule": {"held_by": "no bond or hydrogen bond, going by distances", "shortest_distances_Å": {"its O to an inhibitor's H": 2.53}, "height_of_its_Mo_above_the_undisturbed_layer's_highest_heavy_atom_Å": 1.3, "bader_charge_of_the_bound_molecule_e": -0.01, "binding_energy_eV": {"r²SCAN+rVV10": -0.76, "rev-vdW-DF2": -0.69, "optB88-vdW": -1.0, "HSE06-D3(BJ)": -0.83, "ωB97M-V": -0.82, "spread": "0.31 eV (41%)"}, "vibrations": "estimated", "desorption": {"log10_prefactor_per_second_at_250_C": 17.9, "log10_rate_constant_per_second": {"r²SCAN+rVV10": [10.3, 11.7, 12.7], "rev-vdW-DF2": [11.0, 12.4, "at once"], "optB88-vdW": [7.4, 9.4, 10.8], "HSE06-D3(BJ)": [9.3, 11.0, 12.1], "ωB97M-V": [9.5, 11.1, 12.2], "spread": [3.6, 3.0, null]}}}}}, "comparison": {"about": "These are calculated steps on ideal slabs, and no forecast of whether or where a film grows, even where the methods agree. A rule that we built on such steps called 22 of 50 published cases of selective deposition rightly (44%), where always saying “no selectivity” gets 25. What follows comes from the same states as the rates above. The precursor's uptake is how often an empty site gains it for at least a second. Where the bound molecule stays that long, every collision is assumed to count, less any that a calculated saddle before that state turns back. Otherwise it's the collisions times the chance of its likeliest reaction that leaves its central atom there. It has a range where a product can fall back or carry that atom off, or where the whole molecule, if it ignored its neighbours, would fill most sites but leaves within a second, as the further step that uses that state up takes a second or no time. Where r²SCAN+rVV10 has a by-product leave within that second, its calculated exit is the further step, and gives no range. By our own criterion the inhibitor stays where a lone molecule takes the layer's form within 100 s at 100 Pa, and then can't return to the gas within a second. A form that loses an H to a metal, or an acidic one to a bare metallic nitride's N or a metal's adsorbed O (whose hop to the metal is assumed), stays instead unless it's over 0.2 eV uphill in free energy, with that H adsorbed or gone as H₂ at 0.1 Pa, and always where we lack the H's energy. The layer is then taken to be complete, unless heat removes one of its molecules, or takes one over the top of a scission on a metal (other than a β hydrogen's), within a second, which may only thin it, and the precursor then has no rate. Nor has it where a form that wouldn't last crosses such a top, or loses one of two fragments other than H, sooner than it returns to the gas. Otherwise, where no form stays the surface is taken to be clean, though a few molecules may still break there, and where only another form does, whose layer wasn't calculated, the precursor has no rate. A layer is full by our own cut-off on what a further molecule gains, and a missing molecule's site is as it was before the inhibitor came. Further bonds, cross-links and reactions of a molecule's leftover ligands are left out, and only a few sorts of loss were searched. A form that has given off a by-product is assumed not to return, though on a hydroxylated oxide it might, by taking a neighbouring OH's proton.", "the_inhibitor's_fate": {"TiN(100)": {"r²SCAN+rVV10": ["reacts too slowly to stay", "reacts too slowly to stay", "reacts too slowly to stay"], "rev-vdW-DF2": ["reacts too slowly to stay", "reacts too slowly to stay", "reacts too slowly to stay"], "optB88-vdW": ["reacts too slowly to stay", "reacts too slowly to stay", "reacts too slowly to stay"]}, "SiO₂": {"r²SCAN+rVV10": ["stays", "stays", "is thinned by heat"], "rev-vdW-DF2": ["stays", "stays", "is thinned by heat"], "optB88-vdW": ["stays", "stays", "is thinned by heat"], "HSE06-D3(BJ)": ["stays", "stays", "is thinned by heat"], "ωB97M-V": ["stays", "stays", "is thinned by heat"]}}, "log10_of_the_precursor's_uptake_on_TiN(100)_over_that_on_SiO₂": {"without the inhibitor": {"r²SCAN+rVV10": [6.4, "5.8 to 8.5", "5.7 to 10.0"], "rev-vdW-DF2": ["5.8 to 7.6", "5.7 to 9.6", "3.5 to 11.0"], "optB88-vdW": ["0.0 to 3.7", "2.8 to 6.5", "2.8 to 7.9"], "spread": [6.4, 3.1, 3.1]}}, "at_250_C": {"the inhibitor": "By r²SCAN+rVV10, on TiN(100) the inhibitor reacts too slowly to stay, and on SiO₂ it stays. On TiN(100) the inhibitor would react in about 10^4.5 s, so a longer dose or a slightly lower barrier would leave some of it. On SiO₂ the inhibitor's own barrier is rough, as its top is no saddle. On SiO₂ heat removes a better-held molecule of the layer in very roughly 10^1 s (C₃H₉OSi* + H* → C₃H₁₀OSi, +2.2 eV), but that uses up the acidic H, and so only thins it. What that leaves can differ from the calculated gap. On SiO₂ one more molecule would still lower the free energy, by about 0.5 eV. On SiO₂ our full layer is denser than most measured trimethylsilyl layers on silica, so a real one may block far less.", "without the inhibitor": "By r²SCAN+rVV10, on TiN(100) the precursor binds by 2.3 eV and stays, and is assumed to be taken up at every collision, which is an upper limit, as any barrier on its way in is left out. On TiN(100) its bound state already has a bond far longer than in the gas, and so is partly reacted. On SiO₂ the precursor is taken up by reacting (O–H* + Mo(cht)(CO)₃ → O–Mo(CO)₃(cht·H)*), at about 10^-4 s⁻¹, or at about 10^-2 s⁻¹ if that product, which can fall back, is used up at once. On SiO₂ that reaction may have an easier way than the one that is given, so the rate may be too low. Its calculated uptake is at least tenfold faster on TiN(100) by all 3 methods."}}}